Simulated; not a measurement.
{"formula": "InAl3As4", "space_group": "P-43m", "property": "pair of antisites", "of": {"defect": "Al and In on each other's sites", "charge": 0}, "method": {"name": "r²SCAN supercell, relaxed in a fixed cell", "program": "dft", "known_error": "It wasn't checked against measurement; in seven tests a larger cell changed it by up to 0.34 eV, and may change it by more where the two atoms aren't neighbours or leave their sites."}, "notes": ["Two nearby atoms of unlike elements, from among Al, As and In, were exchanged in a supercell of 64 atoms that repeats every 11.6 Å, and all atoms were relaxed in the fixed cell.", "Only the neutral defect was calculated, though in a crystal with a gap a charged one may cost less.", "The remaining notes are on the crystal's structure and ground state.", "The gap in r²SCAN is typically 20 to 30% too narrow, by our tests."], "caution": "Some of these results are doubtful; see the notes after them.", "values": {"energy_to_exchange_two_nearby_atoms_eV": -0.05}, "structure": {"cell": {"a": 5.78}, "sites": [["In", "1a", 0, 0, 0], ["Al", "3c", 0, 0.5, 0.5], ["As", "4e", 0.2606, 0.2606, 0.2606]], "relaxed_in": "r²SCAN", "starting_structure": "an ordered model of a disordered alloy, made by putting other elements into a structure from the Materials Project or the Crystallography Open Database and relaxing it with the learned potential PET-OMat"}, "ground_state": {"method": "r²SCAN", "program": "dft", "energy_above_hull_meV_per_atom": 11, "magnetic_order": "none"}, "notes_on_the_results": {"notes": ["The cheapest pair is Al–In (4.09 Å), whose exchange takes −0.05 eV. Since that is below zero, the crystal is lower with some atoms exchanged than in this order.", "The mean distance to the atoms that were nearest to each site goes from 2.47 to 2.62 Å with In on Al's site (4 As) and from 2.61 to 2.46 Å with Al on In's site (4 As).", "The crystal's gap in r²SCAN is 1.88 eV, and the swap leaves no level deep in it, and no free electrons or holes.", "A learned potential (PET-OMat) gave DFT its first guess, and found no other low minimum by pushing the atoms around this pair, leaving aside any in which it goes back. Further pairs were relaxed only with that potential, which puts As–In (2.61 Å) and Al–As (2.47 Å) higher, though it can misrank them."]}, "run_times": {"this_property": ["The learned potential PET-OMat, relaxations of a supercell with an antisite pair (64 atoms, 3 defect positions): 29 s on 16 vCPUs (AMD EPYC).", "r²SCAN relaxation in a fixed cell, 2 runs (64 atoms, 4 k-points, 4 steps): 14 to 21 s each on 16 vCPUs (AMD EPYC).", "r²SCAN single point, 3 runs (64 atoms): from 25 s (4 k-points, spin-polarised) to 64 s (3×3×3 k-mesh) on 16 vCPUs (AMD EPYC), summing to 1.9 min.", "r²SCAN single point, 2 runs (8 atoms): 8 s (32 k-points) and 10 s (6×6×6 k-mesh) on 4 vCPUs.", "Together these used 49 vCPU-minutes.", "Its runs, timed or not, include those on the perfect crystal."]}}